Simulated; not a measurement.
{"formula": "ErMoO4Cl", "space_group": "C2/m", "property": "doping limits", "method": {"name": "r²SCAN supercells of the charged native defects, at one k-point, corrected for their size, and set against HSE06's band edges", "program": "VASP 6.6.1, with our DFT code for the band edges and the permittivity, and pydefect 0.10.1 for the correction", "known_error": "Where two crystals' limits differed by 0.75 eV or more, the one with the lower value had reached the higher measured carrier density in 26 of 26 p-type pairs, mostly against three oxides, and 36 of 47 n-type ones, and in wide gaps the limits can be too hopeful by 0.7 eV or more."}, "notes": ["The limits are from vacancies of Er, Mo, O and Cl; the vacancy of a whole MoO₄ ion; interstitial Er, Mo, O and Cl; the antisites O on Er, O on Mo, Cl on O, Cl on Er, Cl on Mo, Er on O, Er on Cl, Mo on O, Mo on Cl, Mo on Er, O on Cl and Er on Mo. Net charges are in brackets, with any spin. With its electrons paired, each is taken at its usual charges, or, if it has none, at growing charges of both signs, up to one that is too great for it, and beyond 4 only as far as its ions' full charges lead. Unpaired electrons are tried where one of those states has a level for them. A listed state needn't be the defect's stable one anywhere in the gap, and at a high charge may include carriers that the host traps beside it. No molecular ion was calculated as an interstitial. The supercell has 56 atoms, and its images lie 9.9 Å apart. There, at one mean-value k-point, away from Γ, VASP relaxed 165 defect structures with PBEsol, and then, with r²SCAN, each defect's best at each charge that it held. A relaxation stops, often at its first step in the second functional, once it is predicted to gain under 4 meV more in the first or 8 meV in the second, and that gain is counted. One that runs out of steps may have up to 50 meV left. The size correction (after Kumagai and Oba) uses a static permittivity of 8.2 to 10.2 by axis.", "A limit is the Fermi level at which the first of these native defects costs nothing, and says nothing of whether a dopant dissolves or is shallow. The growth may be as rich in Cl as the element is at 0 K, and isn't limited by the hot gas.", "The remaining notes are on the crystal's structure and ground state.", "Er is calculated as trivalent, with its 4f electrons held in the core, so their moment and levels are left out. Its PAW file is pslibrary's, regenerated with an added f projector that was set by agreement with VASP.", "The gap in r²SCAN is usually too narrow, but the 4f levels that are left out, above all Pr's and Tb's, can really lie inside a wide gap, and make the real one narrower still."], "caution": "Some of these results are doubtful; see the notes after them.", "structure": {"cell": {"a": 10.157, "b": 7.162, "c": 6.785, "beta": 107.41}, "sites": [["Er", "4i", 0.2229, 0, 0.1105], ["Mo", "4i", 0.3626, 0, 0.7314], ["O", "4i", 0.2954, 0, 0.4636], ["O", "4i", 0.4569, 0, 0.1989], ["O", "8j", 0.2006, 0.309, 0.1534], ["Cl", "4i", 0.0093, 0, 0.7645]], "relaxed_in": "r²SCAN", "starting_structure": "a calculated one from the Materials Project"}, "values": {"host_band_gap_eV": 3.76, "p_type_limit_above_valence_band_eV": 0.86, "n_type_limit_below_conduction_band_eV": -0.01, "growth_for_these_limits": "the best for each doping", "are_only_lower_bounds": true}, "ground_state": {"method": "r²SCAN", "program": "our DFT code", "energy_above_hull_meV_per_atom": 0, "magnetic_order_without_4f_moments": "none"}, "notes_on_the_results": {"notes": ["Aligned by the mean electrostatic potential, HSE06's valence-band top lies 0.51 eV below r²SCAN's, and its conduction-band bottom 0.34 eV above r²SCAN's, whose gap is 2.91 eV with the supercell's settings. The 4f electrons of Er are held in the core, so any band edge, level or trapping that they would bring is left out. HSE06 can make a gap this wide too narrow, and both limits too hopeful. In our tests the limits were up to 0.7 eV too hopeful in main-group oxides and nitrides, and the gaps fell shortest in salts, while those of titanates and a tantalate were about right. The chemical potentials are bounded by the crystal's competing phases, calculated in our DFT code with r²SCAN at 0 K, and by O₂ at 1000 K and 1 bar, with free energies from CODATA and the NIST-JANAF tables. Any lower form of its own formula is ignored.", "p-type limit: 0.86 eV, counted from the valence-band top into the gap. With the Fermi level there, the Cl vacancy (+) costs nothing. This is in the growth that favours p-type doping most, with chemical potentials, counted from the elements at 0 K, of −9.33 eV for Er, −5.14 eV for Mo, −1.10 eV for O and −0.40 eV for Cl, in equilibrium with O₂ gas at 1000 K and 1 bar, solid ErCl₃ and solid MoO₂Cl₂ (structure by analogy). The limit depends on how stable solid MoO₂Cl₂ really is, for which only a predicted structure was used.", "In that growth, with the Fermi level at the valence-band top, the formation energies, in the order in which the donors would pin it, are −0.86 eV for the Cl vacancy (+), −1.21 eV for the O vacancy (2+), −1.14 eV for interstitial Er (3+), −1.08 eV for Mo on Er (3+), −1.22 eV for Er on Cl (4+), −0.29 eV for Cl on O (+), −0.48 eV for the MoO₄ vacancy (2+), −0.40 eV for Mo on Er (2+, spin 1/2), −0.85 eV for Er on O (5+), −0.41 eV for the MoO₄ vacancy (3+, spin 1/2), 0.16 eV for interstitial Mo (5+, spin 1/2), 0.05 eV for interstitial Cl (+), 0.51 eV for interstitial Mo (6+), 0.66 eV for Er on O (4+, spin 1/2), 1.23 eV for Mo on Cl (4+, spin 1/2), 1.71 eV for Mo on Cl (5+), 1.10 eV for interstitial Er (2+, spin 1/2), 2.52 eV for Er on O (3+), 3.40 eV for Mo on O (4+), 3.38 eV for Mo on Cl (3+), 1.18 eV for the O vacancy (+, spin 1/2), 4.29 eV for Mo on O (3+, spin 1/2), 3.95 eV for Cl on Er (2+), 4.79 eV for Er on O (2+, spin 1/2), 5.03 eV for Er on Cl (2+), 5.31 eV for Mo on Cl (2+, spin 1/2), 8.44 eV for O on Mo (3+, spin 1/2), 5.75 eV for Mo on O (2+), 4.08 eV for Cl on Mo (+), 8.88 eV for O on Mo (2+), 4.64 eV for Cl on Er (+, spin 1/2), 7.18 eV for Er on Cl (+, spin 3/2), 7.71 eV for Er on O (+, spin 1), 8.24 eV for Mo on O (+, spin 1/2), 8.66 eV for Mo on Cl (+, spin 2) and 9.89 eV for O on Mo (+, spin 1/2). Where a defect costs more at a greater charge, by these energies it never takes that charge with the Fermi level in the gap. For a lower form of interstitial Mo (6+), O on Mo (4+), a lower form of Er on O (3+), a lower form of Er on Cl (2+), Er on Cl (3+), Mo on O (6+), Mo on O (8+), Mo on O (5+), a lower form of Mo on Cl (+, spin 2), a lower form of Mo on Cl (5+), Mo on Cl (7+) and Mo on Cl (6+) there is only a rough estimate from PBEsol, by which each would pin the Fermi level later. Around the Cl vacancy (+), its 2 nearest Er (at first 2.68 to 2.74 Å away) move about 0.2 Å outwards, its 5 nearest O (at first 3.02 to 3.23 Å away) move about 0.1 Å inwards, and its nearest Cl (at first 3.26 Å away) moves about 0.6 Å inwards.", "n-type limit: −0.01 eV, counted from the conduction-band bottom into the gap, and so inside the band. Only with the Fermi level there would interstitial O (2−) cost nothing. In a gap this wide, the error in that edge leaves it open whether n-type doping is hindered. This is in the growth that favours n-type doping most, with chemical potentials, counted from the elements at 0 K, of −6.59 eV for Er, −1.44 eV for Mo, −2.44 eV for O and −1.47 eV for Cl, in equilibrium with solid MoO₂ from the Materials Project, solid ErOCl (structure by analogy) and solid Er₂MoO₆ from the Materials Project. The limit depends on how stable solid ErOCl really is, for which only a predicted structure was used.", "In that growth, with the Fermi level at the conduction-band bottom, the formation energies, in the order in which the acceptors would pin it, are 0.01 eV for interstitial O (2−), 0.41 eV for the Er vacancy (3−), 0.70 eV for Cl on Er (4−), 0.61 eV for interstitial Cl (2−, spin 1/2), 0.63 eV for O on Cl (−), 0.63 eV for interstitial Cl (−), 1.93 eV for Er on Mo (3−), 2.36 eV for Cl on Er (3−, spin 1/2), 1.92 eV for the Er vacancy (2−, spin 1/2), 4.02 eV for O on Er (3−), 3.20 eV for Cl on Er (2−), 3.53 eV for Er on Mo (2−, spin 1/2), 9.27 eV for O on Mo (4−), 4.91 eV for O on Er (2−, spin 1/2), 7.91 eV for Cl on Mo (3−), 6.05 eV for Mo on O (2−, spin 1), 6.17 eV for Mo on Cl (2−, spin 1/2), 10.17 eV for O on Mo (3−, spin 1/2), 8.61 eV for Cl on Mo (2−, spin 1/2), 11.44 eV for O on Mo (2−), 6.10 eV for Mo on O (−, spin 1/2), 7.25 eV for O on Er (−), 7.33 eV for Mo on Cl (−), 8.11 eV for Er on O (−), 8.94 eV for Cl on Mo (−) and 13.08 eV for O on Mo (−, spin 1/2). For the Mo vacancy (6−), O on Er (5−), O on Mo (6−), a lower form of O on Mo (3−, spin 1/2), Cl on Mo (5−) and a lower form of Mo on Cl (−) there is only a rough estimate from PBEsol, by which each would pin the Fermi level later. Interstitial O (2−) has 1 Mo at 1.79 Å and 1 Er at 2.23 Å, and one Cl atom has moved 0.7 Å away from it.", "O on Er (+), Cl on Er (4+), Cl on Mo (3+) and Cl on Mo (2+) are left out, since each doesn't hold that charge here, and takes electrons from the valence band or from distant atoms. The Cl vacancy (−), O on Mo (8−), Cl on Mo (7−), Cl on Mo (6−), Er on O (3−), Er on O (2−), Er on Cl (2−), Er on Cl (−), Mo on O (4−), Mo on O (3−) and Mo on Cl (3−) are left out, since each doesn't hold that charge here, and gives electrons to the conduction band or to distant atoms. Whether a defect holds a charge was tested only in PBEsol or r²SCAN, so a state that is left out might be held with the Fermi level between r²SCAN's band edge and HSE06's. The n-type limit lies beyond r²SCAN's own band edge, so such a state could pin the Fermi level sooner. One of the runs for O on Er (5−) gave no usable energy, so a cheaper form may have been missed. A hole or an electron in a wide orbital that is made of a band's own states is taken to move with that band's edge from r²SCAN to HSE06. The formation energies above include that change, which is 0.67 eV for Er on O (−).", "A self-trapped hole in the perfect crystal, which isn't counted here, costs nothing with the Fermi level 0.87 eV above the valence-band top, so by this method it pins the Fermi level there first.", "A self-trapped electron in the perfect crystal, which isn't counted here, costs nothing with the Fermi level 0.76 eV below the conduction-band bottom, so by this method it pins the Fermi level there first."]}, "run_times": {"this_property": ["Our DFT code, r²SCAN single point (14 atoms, 48 k-points): 9 s on 4 vCPUs (AMD EPYC).", "Our DFT code, HSE06 single point with band energies (14 atoms, 48 k-points, bands at 5 k-points): 2.3 min on 16 vCPUs (AMD EPYC).", "Our DFT code, r²SCAN single point with band energies (14 atoms, 84 k-points, bands at 4 k-points): 12 s on 4 vCPUs (AMD EPYC).", "Our DFT code, r²SCAN DFPT Γ-point phonons, permittivity and Born charges with their ground state (14 atoms, 48 k-points): 4.8 min on 16 vCPUs (AMD EPYC).", "pydefect, finite-size charge corrections, 231 runs: 2 to 7 s each on 4 vCPUs, summing to 11 min.", "Its runs, timed or not, include those on the perfect crystal, and any on an element, but not those behind its hull of competing phases."]}}